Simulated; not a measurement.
{"property": "capture of carriers at a defect's level", "host": "4H-SiC", "formula": "SiC", "space_group": "P6_3mc", "defect": "P on a site of Si next to a vacancy of C", "symbol": "P_Si–v_C", "level": "(+1/0)", "lies_on": "the quasi-cubic site of C and the quasi-cubic site of Si", "series": ["Capture at the levels of P_Si–v_C in 4H-SiC", "Capture at the (+1/0) level of P_Si in 4H-SiC, alone and with a neighbouring defect", "Capture at the (+1/0) level of v_C in 4H-SiC, alone and with a neighbouring defect"], "method": "Every value is calculated by DFT, and not measured, in our plane-wave PAW DFT code. Each is under its method's name: the screened hybrid HSE06; DD-r²SCAN, which is r²SCAN with a share of 1/ε∞ = 0.151 of unscreened exact exchange; the middle-range hybrid HISS; or plain r²SCAN, whose gap is too narrow. The cell has 160 sites, on r²SCAN's lattice, with a shifted 2×2×2 k-mesh and smooth cutoffs centred on 390 eV (HSE06, DD-r²SCAN, HISS and r²SCAN). Each charge's start came from a search of many sites, shapes and spins in r²SCAN and HSE06, on an earlier build. HSE06 relaxed those starts. To find two states that a downhill path joins, one charge's structure is then given the other charge and relaxed. Each method relaxed both states at those spins, and followed each along the line through the minima, with closed shells kept unpolarised. Lower electronic states were searched for at both minima's structures, and not at the other points. The points take a looser SCF tolerance than the default, which moved a test's energy by under 0.2 meV. Where the carrier leaves its orbital on the defect, the difference of the two curves is extended as a straight line. Levels have Kumagai and Oba's correction (Phys. Rev. B 89, 195205), and count from that method's own band edges. The ions beyond the cell are added, as a second vibration that a point charge displaces, to the relaxation energies, Huang–Rhys factors, light, barriers and cross-sections. Cross-sections follow Alkauskas, Yan and Van de Walle (Phys. Rev. B 90, 075202), on each method's anharmonic curves. All take HSE06's electron–phonon coupling with the bands within 26 meV of the edge, uncorrected for the cell's charge, and a point charge's Sommerfeld factor at HSE06's harmonic mean mass. That analysis is by our own code. There is no spin–orbit coupling, dispersion term, vibrational entropy or narrowing of the gap by vibrations.", "lab_check": {"result": "This kind missed most of the marks that were set before it was compared with measurements. Only its levels passed. The figures are HSE06's, mostly for Si, Ge and GaN, and no gate oxide or silicon nitride was checked.", "levels": "Passed in HSE06 and DD-r²SCAN, and missed in the other two. 55 of 57 were found, and missed by 0.13 eV on average (10% of the gap), and by up to 0.67. DD-r²SCAN's missed by 0.13, HISS's by 0.18 and r²SCAN's by 0.28. Differences within a host missed by 0.14 eV, which is 90% of their mean size, though those over 0.2 eV had the right sign in 93% of pairs. The only three in oxides (Ga₂O₃ and ZnO) were all about 0.4 eV too shallow (34 to 71% of their depth). HSE06's gaps of GaN and AlN are 8% too narrow, and the other hybrids' 5 to 16% too wide. Oxides' gaps may be further off.", "relaxation_energies": "Missed. 20 were too large by 0.17 eV on average (53% of the measured mean), as an offset and not a factor, and the other hybrids' were larger still. In GaN about 0.07 eV of that comes from how the measured ones are defined. Changes within a host were good to 28%, and those over 0.1 eV had the right sign in 96% of pairs. Ten phonon energies were 37% too low, largely as they leave out the ions beyond the cell.", "light": "Missed. All 16 energies were too low, by 0.45 eV on average (17%; DD-r²SCAN's missed by 12% and HISS's by 11%) and by up to 1.3 in ZnO, though changes over 0.2 eV within a host all had the right sign. Ten widths in GaN were within 11% on average, but their order was unreliable.", "cross_sections": "Missed badly. 30 of 44 got a value. The 16 that release under three times their relaxation energy were off by a median factor of 10, and by up to 10⁵. The other 14 were off by a median factor of about 6,000, and by up to 10¹⁰ or more, nearly all too low, as were all 7 at attractive centres.", "barriers": "Missed. The cross-sections' own had a value for only 11, which missed by 0.02 eV on average, or as much as their size. Of the 16 classical barriers on the curves, 8 were under 0.1 eV, and the rest were 0.12 to 2.3 eV. So a high barrier or a small cross-section here doesn't show that the real capture is slow."}, "known_error": "A random sample, of 69 levels of 25 defects, was repeated in HSE06 in a cell about twice as large, at one k-point. In gaps over 2 eV the levels moved by 0.3% of the gap on average, the relaxation energies by 1.5% of their mean and the barriers by 5% of theirs. In narrower gaps those were 1.3%, 7% and 27%, the last mostly in a few cases. Cross-sections typically moved under twofold, but at worst by over 10⁵ (in Ge). By the later, fuller set of those repeats, about one in nine distances between the minima, and one in seven Huang–Rhys factors, moved by 10% or more. Searching 26 crossings in all coordinates changed their barriers by about 20% of their mean, and lowered 5 by over 0.1 eV. In a small cell, VASP's HSE06 repeated 172 sums of the two relaxation energies to 0.3% of their mean in the wider gaps, and to 0.5% in the narrower. In one more it ended in another electronic state, and was 55% higher. A barrier that rests on an extended curve is rough. Searching 61 defects again, with three times the random moves, found a lower state at 7 of their 183 stable charges (4%).", "definitions": "Q is the mass-weighted distance along the straight line from the higher charge's minimum (x = 0) to the lower's (x = 1). A charge's relaxation energy is its energy at the other's structure above its own minimum. Its phonon energy is from the cell's curvature along Q about that minimum, and its Huang–Rhys factor counts the phonons in its relaxation. A barrier on the curves is the least classical energy at which the two states meet, with the carrier at its band's edge. Tunnelling or a crossing off the line can make a real activation energy far lower, and a repulsive centre's field adds to it. Marcus's is (released − λ)²/4λ, for the mean relaxation energy λ, where the two are within twofold. A capture is inverted if it releases more than the final charge's relaxation energy. Light's energies are vertical ones, between the level and that band's edge. They're given where they lie in the gap and both charges keep the carrier on the defect, and don't show that it glows. A width is at half height, for a Gaussian. It takes one vibration along the line for all those in the cell, and so is narrower than they would give wherever soft and stiff ones both take part. A cross-section is for direct capture by many phonons alone, into one final structure, and is the coefficient over √(3kT/m), with the density-of-states mass. It leaves out capture through excited or hydrogen-like states, other vibrations, Auger capture and light, so a real one can be far larger. The carrier is taken to be in its band, though many oxides trap holes by themselves. A host's atom between the sites, with an empty site beside it, has sometimes just swung aside by about 1 Å, with its bonds whole. A small v is a vacancy.", "notes_with_values_in_HSE06_unless_they_name_another_method": ["Some of these results are doubtful; see the notes after them."], "band_gap_eV": {"HSE06": 3.14, "DD-r²SCAN": 3.5, "HISS": 3.68, "r²SCAN": 2.61}, "level_above_valence_band_eV": {"HSE06": 2.07, "DD-r²SCAN": 2.15, "HISS": 2.39, "r²SCAN": 1.64}, "distance_between_the_minima_u½Å": {"HSE06": 1.71, "DD-r²SCAN": 1.72, "HISS": 1.81, "r²SCAN": 1.66}, "longest_move_of_an_atom_Å": {"HSE06": 0.19, "DD-r²SCAN": 0.19, "HISS": 0.2, "r²SCAN": 0.19}, "part_of_each_relaxation_energy_from_ions_beyond_the_cell_eV": 0.09, "states": [{"charge": 1, "net_spin_μB": 0, "structure_in_HSE06": "One P lies on a 4-fold site of Si, with 3 C at 1.85 Å. A 4-fold site of C is empty, 1.93 Å from the P.", "relaxation_energy_eV": {"HSE06": 0.53, "DD-r²SCAN": 0.55, "HISS": 0.59, "r²SCAN": 0.5}, "phonon_energy_meV": {"HSE06": 37, "DD-r²SCAN": 37, "HISS": 37, "r²SCAN": 37}, "Huang_Rhys_factor": {"HSE06": 13.0, "DD-r²SCAN": 13.0, "HISS": 14.0, "r²SCAN": 12.0}}, {"charge": 0, "net_spin_μB": 1, "structure_in_HSE06": "One P lies on a 4-fold site of Si, with 3 C at 1.85 to 1.86 Å. A 4-fold site of C is empty, 1.90 Å from the P.", "relaxation_energy_eV": {"HSE06": 0.51, "DD-r²SCAN": 0.53, "HISS": 0.58, "r²SCAN": 0.48}, "phonon_energy_meV": {"HSE06": 39, "DD-r²SCAN": 39, "HISS": 40, "r²SCAN": 39}, "Huang_Rhys_factor": {"HSE06": 11.0, "DD-r²SCAN": 12.0, "HISS": 13.0, "r²SCAN": 11.0}}], "electron_capture": {"reaction": "P_Si–v_C(+1) + e⁻ → P_Si–v_C(0)", "centre": "attractive", "energy_released_eV": {"HSE06": 1.07, "DD-r²SCAN": 1.35, "HISS": 1.29, "r²SCAN": 0.97}, "barrier_rests_on_an_extended_curve_in": "HSE06, DD-r²SCAN, HISS and r²SCAN", "Marcus's_barrier_eV": {"HSE06": 0.15, "DD-r²SCAN": 0.31, "HISS": 0.22, "r²SCAN": 0.12}, "emitted_light_eV": {"HSE06": 0.56, "DD-r²SCAN": 0.82, "HISS": 0.71, "r²SCAN": 0.49}, "absorbed_light_that_frees_the_carrier_eV": {"HSE06": 1.61, "DD-r²SCAN": 1.89, "HISS": 1.88, "r²SCAN": 1.47}, "doubts_on_the_cross_section": "The coupling along the line is very weak, as it is where symmetry forbids it, so other vibrations, or a band just past the edge, may carry the capture. An attractive centre often captures much faster through its hydrogen-like states.", "direct_multiphonon_cross_section_at_300_K_cm²": {"HSE06": 4.7e-17, "DD-r²SCAN": 2.7e-18, "HISS": 1.4e-17, "r²SCAN": 8e-17}, "its_range_among_the_hybrids_in_decades": 1.2, "in_HSE06": {"coupling_eV_per_u½Å": 0.0038, "coupling_taken_at": "P_Si–v_C(0)", "Sommerfeld_factor_at_300_K": 9.5, "coefficient_at_300_K_cm³_per_s": 9.2e-10, "cross_section_cm²": {"150 K": 5.4e-17, "450 K": 5.2e-17}, "its_activation_energy_near_300_K_eV": 0.0}}, "hole_capture": {"reaction": "P_Si–v_C(0) + h⁺ → P_Si–v_C(+1)", "centre": "neutral", "energy_released_eV": {"HSE06": 2.07, "DD-r²SCAN": 2.15, "HISS": 2.39, "r²SCAN": 1.64}, "barrier_on_the_curves_eV": {"HSE06": "over 2.5", "DD-r²SCAN": "over 2.5", "HISS": "over 2.5"}, "Marcus's_barrier_eV": {"HSE06": 1.14, "DD-r²SCAN": 1.22, "HISS": 1.39, "r²SCAN": 0.67}, "emitted_light_eV": {"HSE06": 1.53, "DD-r²SCAN": 1.61, "HISS": 1.8, "r²SCAN": 1.14}, "its_width_at_0_K_eV": {"HSE06": 0.37, "DD-r²SCAN": 0.37, "HISS": 0.38, "r²SCAN": 0.36}, "absorbed_light_that_frees_the_carrier_eV": {"HSE06": 2.58, "DD-r²SCAN": 2.68, "HISS": 2.97, "r²SCAN": 2.12}, "doubts_on_the_cross_section": "In HSE06 the capture releases over three times its relaxation energy, where one vibration gives far too little, and other routes usually take over.", "direct_multiphonon_cross_section_at_300_K_cm²": {"HSE06": 3.9e-24, "DD-r²SCAN": "under 1e-24", "HISS": "under 1e-24", "r²SCAN": 7.4e-21}, "in_HSE06": {"coupling_eV_per_u½Å": 0.05, "coupling_taken_at": "P_Si–v_C(0)", "Sommerfeld_factor_at_300_K": 1.0, "coefficient_at_300_K_cm³_per_s": 3.5e-17, "cross_section_cm²": {"150 K": 1.5e-24, "450 K": 1.4e-23}, "its_activation_energy_near_300_K_eV": 0.06}}, "agreement_between_methods": {"the_level_lies": {"in the gap's upper half": "HSE06, DD-r²SCAN, HISS and r²SCAN"}, "the_lower_barrier_on_the_curves_is": {"the electron's": "HSE06, DD-r²SCAN, HISS and r²SCAN"}, "the_electron's_capture_is": {"inverted": "HSE06, DD-r²SCAN, HISS and r²SCAN"}, "the_hole's_capture_is": {"inverted": "HSE06, DD-r²SCAN, HISS and r²SCAN"}, "range_of_λ_among_the_hybrids_as_percent_of_its_mean": 11}, "atoms_in_HSE06": {"orbital_that_takes_the_carrier": "By Löwdin's projections at x = 0.5 and one k-point, which can make like atoms differ, it has 38% on Si1 (mostly p), 10% on Si2 (mostly p) and 10% on Si3 (mostly p), and 8% on the half of the atoms that is furthest from the defect.", "bonds_and_near_distances_that_change_most_Å_from_+1_to_0": ["Si2–Si3 3.020 → 2.655", "Si3–P1 3.174 → 3.050", "Si2–P1 3.172 → 3.052", "Si3–C9 1.891 → 1.983", "Si2–C8 1.890 → 1.982", "Si5–C5 1.927 → 1.885", "Si4–C4 1.927 → 1.886", "Si6–C6 1.926 → 1.887", "Si7–C7 1.927 → 1.889"], "shortest_distances_between_a_vacancy's_neighbours_Å": ["Si–Si 3.02 → 2.65 (3.08 in the perfect crystal)", "Si–Si 3.01 → 3.00 (3.08 in the perfect crystal)", "Si–Si 3.01 → 3.01 (3.08 in the perfect crystal)", "Si–P 3.17 → 3.05 (3.08 in the perfect crystal)", "Si–P 3.17 → 3.05 (3.08 in the perfect crystal)", "Si–P 3.16 → 3.13 (3.08 in the perfect crystal)"], "columns": "atom | place at x = 0, in Å from the defect's middle | move to x = 1, in Å | moments at x = 0 and 1, in μB | Bader charges likewise", "nearest_atoms": ["P1 | 0.00 0.00 -0.96 | 0.00 0.00 0.03 | 0.00 0.04 | 1.39 1.37", "C1 | 1.50 0.86 -1.61 | 0.00 0.00 0.01 | 0.00 0.02 | -2.60 -2.59", "C2 | -1.50 0.87 -1.61 | 0.00 -0.01 0.01 | 0.00 0.00 | -2.60 -2.60", "C3 | 0.00 -1.73 -1.61 | -0.01 0.00 0.01 | 0.00 0.00 | -2.60 -2.60", "Si1 | -1.50 -0.86 1.68 | -0.05 -0.04 -0.04 | 0.00 0.32 | 2.26 2.09", "Si2 | 0.00 1.74 1.69 | 0.12 -0.14 -0.03 | 0.00 0.10 | 2.27 2.06", "Si3 | 1.51 -0.87 1.69 | -0.06 0.18 -0.03 | 0.00 0.09 | 2.26 2.06", "C4 | -3.01 0.01 0.96 | -0.06 -0.02 0.00 | 0.00 0.04 | -2.81 -2.85", "C5 | -1.50 -2.61 0.96 | -0.05 -0.05 0.00 | 0.00 0.04 | -2.81 -2.85", "C6 | 1.52 2.60 0.96 | 0.04 0.04 0.00 | 0.00 0.04 | -2.81 -2.84", "C7 | 3.02 0.01 0.97 | 0.06 0.01 0.00 | 0.00 0.04 | -2.81 -2.83", "C8 | -1.51 2.61 0.96 | 0.04 -0.05 0.01 | 0.00 0.00 | -2.80 -2.76", "C9 | 1.50 -2.62 0.96 | -0.02 0.07 0.01 | 0.00 0.00 | -2.81 -2.76", "Si4 | -4.59 -0.89 1.60 | -0.02 0.00 0.00 | 0.00 0.02 | 2.83 2.85", "Si5 | -3.07 -3.53 1.60 | -0.01 -0.02 0.00 | 0.00 0.02 | 2.83 2.85", "Si6 | 1.53 4.42 1.60 | 0.01 0.00 -0.01 | 0.00 0.01 | 2.83 2.85", "Si7 | 4.60 -0.89 1.60 | 0.01 0.01 -0.01 | 0.00 0.01 | 2.83 2.85"]}, "curves_in_HSE06": {"columns": "x | Q in u½Å | the cell's energy in eV above its own minimum, of P_Si–v_C(+1) | of P_Si–v_C(0). Brackets mark a point that the curve leaves out, as one charge's electrons are changing their state there or before it, and a dash one that wasn't obtained.", "points": ["-2.17 | -3.71 | 2.610 | (3.235)", "-1.62 | -2.77 | 1.412 | (1.957)", "-1.09 | -1.86 | 0.614 | (1.092)", "-0.55 | -0.94 | 0.150 | (0.582)", "0.00 | 0.00 | 0.000 | (0.421)", "0.25 | 0.43 | 0.029 | 0.270", "0.50 | 0.85 | 0.114 | 0.123", "0.75 | 1.28 | 0.253 | 0.032", "1.00 | 1.71 | 0.444 | 0.000", "1.53 | 2.61 | 1.028 | 0.167", "1.98 | 3.37 | 1.791 | 0.651", "2.37 | 4.04 | 2.783 | 1.458", "2.73 | 4.66 | 4.125 | 2.668"]}, "host_crystal": {"primitive_cell_Å": ["3.0779 0.0000 0.0000", "-1.5390 2.6655 0.0000", "0.0000 0.0000 10.0772"], "supercell_matrix": [[0, 4, 0], [2, -1, -1], [-5, -2, 0]], "nearest_image_Å": 12.3, "means_over_directions_in_r²SCAN": {"optical_permittivity": 6.64, "static_permittivity": 10.0, "mean_longitudinal_optical_phonon_meV": 121}, "masses_of_one_band_and_valley_in_HSE06": {"electron": {"density_of_states": 0.35, "harmonic_mean": 0.34}, "hole": {"density_of_states": 1.6, "harmonic_mean": 0.68}}}, "notes_on_the_results": {"notes_with_values_in_HSE06_unless_they_name_another_method": ["This P_Si–v_C(+1) lies 0.05 eV above the lowest that was found at that charge, which lies on the hexagonal site of C and the hexagonal site of Si. The level between the two charges' lowest states, which needs a change of site, is at 2.11 eV from the valence band's edge.", "In HSE06 and DD-r²SCAN the bound on the hole's barrier holds only on this straight line. Two parabolas with the mean relaxation energy would cross at under half that height, so a bent path may be far lower.", "In HSE06, DD-r²SCAN, HISS and r²SCAN the carrier changes its orbital on the defect between the minima. The curves keep to one orbital, so barriers beyond that change are less sure."]}, "run_times": ["HSE06 relaxation and search for lower electronic states in our DFT code, 3 runs (159 atoms): 19 to 21 s each on one H100.", "HSE06 in our DFT code: both charges' relaxations, the points of both curves, and the searches for lower electronic states (159 atoms): 182 s on one H100.", "HSE06 relaxation of the perfect supercell, and band edges in the primitive cell, in our DFT code (160 atoms): 12 s on one H200.", "HSE06 electron–phonon couplings with the band edges in our DFT code (159 atoms): 71 s on one H100.", "DD-r²SCAN in our DFT code: both charges' relaxations, the points of both curves, and the searches for lower electronic states (159 atoms): 318 s on one H100.", "DD-r²SCAN relaxation of the perfect supercell, and band edges in the primitive cell, in our DFT code (160 atoms): 15 s on one H100.", "HISS in our DFT code: both charges' relaxations, the points of both curves, and the searches for lower electronic states (159 atoms): 290 s on one H100.", "HISS relaxation of the perfect supercell, and band edges in the primitive cell, in our DFT code (160 atoms): 33 s on one H200.", "r²SCAN in our DFT code: both charges' relaxations, the points of both curves, and the searches for lower electronic states (159 atoms): 1,030 s on 32 vCPUs (AMD EPYC 9755).", "r²SCAN relaxation of the perfect supercell, and band edges in the primitive cell, in our DFT code (160 atoms): 17 s on 32 vCPUs (AMD EPYC)."]}